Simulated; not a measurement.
{"formula": "SnGe3Te4", "space_group": "R3m", "property": "surface energy and work function", "of": {"face": "(0 1 -1 2)", "terminations": ["Sn, with 2 Te at 0.18 Å beneath it as cut", "Ge, with 2 Te at 1.90 Å beneath it as cut"]}, "method": {"name": "r²SCAN+rVV10 on a slab", "program": "dft", "known_error": "In our r²SCAN tests, work functions were 0.2 eV too low on average and up to 0.7 (37 faces of 16 crystals), and five elements' mean surface energies within 21% of measurement; compounds' are untested."}, "notes": ["The surface stress is rough: in our test on one face of a metal, it went from 0.8 to 1.9 N/m with the mesh and the thickness.", "The cut breaks 3.8 Sn–Te (2.98 Å) and 1.9 Ge–Te (2.84 Å) bonds per nm², besides 13.4 Ge–Te (3.33 to 3.34 Å) contacts, for the two new faces together.", "The slab's two sides differ, so its energy and stress are their means, and any pair of numbers is in the order of the terminations.", "The slab is bare and stoichiometric. A learned potential (PET-OMat) chose its cut and starting positions, from which r²SCAN+rVV10 relaxed it, with its middle held. A reconstruction may have been missed, and no other thickness was tried.", "The values leave out spin–orbit coupling.", "The remaining notes are on the crystal's structure and ground state.", "The ground state's two gaps alone don't show whether spin–orbit coupling has inverted the bands."], "caution": "Some of these results are doubtful; see the notes after them.", "structure": {"cell": {"a": 8.494, "c": 11.069}, "sites": [["Sn", "3a", 0, 0, 0], ["Ge", "9b", 0.1666, 0.8334, 0.315], ["Te", "3a", 0, 0, 0.5189], ["Te", "9b", 0.1694, 0.8306, 0.8517]], "relaxed_in": "r²SCAN+rVV10", "starting_structure": "an ordered model of a disordered alloy, made by putting other elements into a structure from the Materials Project or the Crystallography Open Database and relaxing it with the learned potential PET-OMat", "slab": {"atoms": 24, "thickness_A": 13.3, "surface_cell": {"a": 6.14, "b": 8.49, "gamma": 90.0}}}, "values": {"mean_surface_energy_J_per_m2": 0.54, "work_function_eV": null, "mean_tensile_surface_stress_averaged_over_directions_N_per_m": 0.5, "outer_atoms_move_out_from_slab_middle_A": [{"Sn": -0.23}, {"Ge": -0.8}]}, "ground_state": {"method": "r²SCAN+rVV10", "program": "dft", "energy_above_hull_meV_per_atom": 38, "magnetic_order": "none"}, "notes_on_the_results": {"notes": ["The crystal has next to no gap, but the slab has one of 0.24 eV, and its Fermi level is taken at the middle of that. So its levels are unreliable, and aren't given as values.", "Relaxing moves Ge atoms by up to 1.4 Å, so the values are of a face that has rearranged, and may no longer end as it was cut.", "Another cut of this face gives 0.53 J/m², as the mean of its two sides.", "The remaining notes are on the crystal's structure and ground state.", "In r²SCAN+rVV10, a gap as narrow as this crystal's is often half the real one, or less."]}, "run_times": {"this_property": ["The learned potential PET-OMat, first guess at the structure, which DFT may not use (8 atoms): 8 s on 4 vCPUs (Intel Xeon).", "The learned potential PET-OMat, screening and relaxations of candidate slabs, 3 runs (at most 128 atoms): from 41 s (1 face) to 3.1 min (12 faces) on 16 vCPUs, summing to 4.6 min.", "r²SCAN+rVV10 relaxation in a fixed cell, 6 runs (cell with vacuum): from 53 s (24 atoms, 30 k-points, 5 steps) to 2.0 min (24 atoms, 30 k-points, 6 steps) on 16 vCPUs (AMD EPYC), summing to 8.4 min.", "r²SCAN+rVV10 single point, 10 runs: from 26 s (8 atoms, 891 k-points) to 1.7 min (48 atoms, 35 k-points, cell with vacuum) on 16 vCPUs (AMD EPYC), summing to 11 min.", "r²SCAN+rVV10 single point with band energies, 6 runs (cell with vacuum): from 63 s (24 atoms, 81 k-points, bands at 13 k-points) to 2.1 min (24 atoms, 63 k-points, bands at 20 k-points) on 16 vCPUs (AMD EPYC), summing to 9.5 min.", "Together these used 8.9 vCPU-hours.", "These runs were for 6 cuts of its faces together."]}}